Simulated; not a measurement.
{"material": "amorphous SiO₂/largely crystalline HfO₂ with an oxide layer of 75% Ta and 25% Cs", "family": "dipole layers between amorphous silica and largely crystalline hafnia", "design": {"dopant": "Ta", "codopant": "Cs", "share": 25}, "added_cations_1e14_per_cm2": {"Cs": 1.81, "Ta": 5.44}, "method": "Learned potentials made this structure. NEP89 quenched the two films, and PET-MAD relaxed them, and then, with every mass set to 25 u, melted the middle of the stack at 5000 K, held it at 3200 K for 4.5 ps, cooled it to 1400 K in 9 ps and then to 100 K, and relaxed it. r²SCAN at 500 eV (PAW, Γ point, dipole correction) then relaxed it for up to 12 steps, towards 0.12 eV/Å. Atoms tagged 0 stayed where the potentials put them, and those tagged 2 moved as one body. The undoped stacks' and crystalline oxides' values were calculated beforehand in the DFT code, with the same PAW files. A threshold shift is the vacuum step of a blank, which is the same stack with a layer of HfO₂, less this stack's.", "check_against_measurements": "This method missed its check: for six elements, differences between mean shifts were 0.32 V off, where 0.25 was allowed and predicting no change gives 0.44. That supports a large change's direction, and not its size. The other quantities are unchecked. No measured shift was compared for Cs.", "limits": "There is no silicon channel, gate metal or fixed charge, and the layer was put at the interface by hand. The potentials have no explicit long-range electrostatics. PET-MAD's energies favour large dipoles more than r²SCAN's do, so it probably exaggerates differences between layers. The slab's free faces can set its gap. The melt's height is fixed by an assumed volume for each oxide, which the added thickness mostly repeats.", "note": "This is one small glass. Its step scatters from glass to glass by 0.6 to 1.2 V, depending on the layer, so only the mean of many is a prediction. A state's shares are as the DFT code divides it among the atoms, and another division would give other shares.", "zero_of_the_shifts": "The blank only adds HfO₂ to HfO₂, which should shift nothing, yet its vacuum step lies 0.26 ± 0.05 V from that of the stack with no layer, for an unknown cause. So the zero of these shifts is unsure by about that much, and those from the blank were mostly more negative than the measured ones.", "threshold_shift_of_all_cells_V": {"mean": -0.837, "standard_error": 0.093, "cells": 128, "mean_from_the_stack_with_no_layer": -0.572}, "r2SCAN": {"vacuum_step_hafnia_less_silica_eV": -3.282, "slab_gap_eV": 1.264, "highest_filled_state_shares": {"Si": 0.06, "O": 0.9, "Hf": 0.0, "Ta": 0.0, "Cs": 0.04}, "lowest_empty_state_shares": {"Si": 0.0, "O": 0.38, "Hf": 0.1, "Ta": 0.52, "Cs": 0.0}, "threshold_shift_V": 1.809, "largest_force_left_eV_per_angstrom": 0.116, "dopants": {"Cs": {"effective_coordination_number": 5.06, "oxygen_bond_angstrom": 3.099, "share_of_its_oxygens_on_Si": 0.92, "share_of_its_oxygens_on_Hf": 0.0}, "Ta": {"effective_coordination_number": 4.61, "oxygen_bond_angstrom": 1.91, "share_of_its_oxygens_on_Si": 0.17, "share_of_its_oxygens_on_Hf": 0.52}}, "Si_O_Si_bridges": 45, "oxygens_on_one_Si": 6, "O_O_bonds": 0}, "structure_from_the_learned_potentials": {"cell_angstrom": [10.5, 10.5, 30.0], "elements": "Si Si O O O O O Si O O Si O O O Si O O O Si O O Si Si O O O O Si O O O O Si O Si O Si O Si O O O O O Si O Si Si Si O O Si Si O O O O O O Si O O O O O Si O Si Si O Si O O O O Hf O Hf Hf Hf O O O O O O Hf Hf Hf O O O Hf Hf Hf O O O O O Hf O O O O Hf Hf O O Hf O Hf O O O Hf Hf O O O Hf Hf O O Hf O Hf Hf O Hf O Hf O O O O O O O O O O O O Ta Cs O O O O Ta O O O Ta O O O O Ta Ta O Cs O O O Ta O", "tags": "000111010100000011001001000110110001111011011111100000000101101100010110222122122112112112122112112122221111222212121212121111222122111111112222111111111111111111111111", "positions_angstrom": [[7.484, 8.54, 6.222], [7.099, 0.85, 6.21], [1.597, 6.34, 5.879], [5.682, 0.344, 12.16], [5.404, 4.527, 12.074], [8.579, 9.875, 11.77], [4.735, 9.194, 8.888], [1.566, 7.826, 10.996], [6.748, 2.186, 5.344], [0.356, 0.508, 10.942], [2.865, 2.581, 6.347], [6.34, 3.605, 7.454], [8.898, 7.745, 6.268], [1.711, 3.65, 5.91], [1.023, 4.974, 6.521], [5.766, 0.5, 7.11], [4.256, 6.675, 10.993], [8.097, 4.576, 11.928], [5.43, 6.338, 5.985], [4.28, 2.982, 5.706], [6.75, 2.471, 11.065], [6.027, 9.98, 8.36], [9.657, 0.68, 8.04], [10.044, 2.887, 11.412], [5.428, 6.012, 7.6], [2.886, 7.628, 7.836], [1.308, 4.886, 8.123], [4.045, 5.169, 11.32], [1.58, 6.405, 10.212], [9.919, 5.189, 6.329], [6.565, 0.267, 9.664], [0.104, 5.247, 12.514], [6.574, 5.019, 8.237], [10.076, 2.051, 8.835], [5.82, 3.424, 5.913], [1.85, 2.5, 10.215], [5.813, 1.19, 10.762], [2.792, 4.858, 12.375], [1.594, 5.775, 12.916], [6.456, 7.503, 5.556], [4.374, 1.627, 10.13], [9.866, 5.029, 9.984], [7.07, 8.876, 7.77], [1.782, 7.364, 12.546], [6.699, 4.072, 11.244], [6.625, 4.804, 9.802], [9.656, 4.453, 11.482], [5.124, 0.478, 13.668], [9.726, 9.803, 10.716], [3.097, 2.569, 7.946], [2.08, 8.963, 5.75], [1.762, 10.338, 6.58], [2.645, 7.499, 6.232], [8.332, 1.097, 7.23], [2.472, 10.2, 8.024], [7.482, 9.965, 5.41], [10.321, 6.966, 8.28], [2.569, 8.845, 10.259], [4.007, 6.961, 5.542], [0.529, 5.817, 9.183], [4.073, 1.7, 13.657], [2.395, 1.121, 5.826], [9.387, 10.002, 9.109], [3.813, 4.179, 10.007], [0.201, 0.15, 6.91], [9.241, 6.435, 7.158], [7.943, 5.784, 7.85], [0.34, 1.988, 10.308], [3.154, 8.936, 8.758], [0.072, 8.41, 10.875], [3.3, 2.726, 9.553], [5.884, 4.93, 5.258], [5.563, 4.225, 22.726], [5.565, 7.726, 22.72], [8.09, 0.732, 22.92], [0.157, 7.823, 20.562], [8.087, 7.73, 22.917], [4.306, 0.725, 24.303], [5.472, 0.486, 20.609], [9.556, 4.228, 24.315], [2.836, 7.722, 22.91], [1.548, 5.752, 14.55], [3.986, 3.934, 19.316], [0.316, 0.738, 22.722], [1.658, 8.352, 15.768], [1.424, 2.476, 21.061], [4.308, 4.223, 24.309], [2.396, 2.499, 19.21], [2.678, 9.722, 19.47], [5.596, 2.477, 24.683], [7.284, 6.543, 16.796], [0.312, 4.226, 22.732], [9.556, 7.729, 24.304], [5.487, 4.427, 20.661], [10.467, 4.386, 20.58], [3.157, 2.471, 24.738], [1.414, 9.608, 21.102], [9.468, 6.144, 20.361], [0.348, 9.48, 24.666], [3.741, 1.143, 19.908], [1.724, 9.476, 23.199], [0.314, 7.724, 22.722], [2.84, 0.728, 22.913], [3.157, 9.473, 24.724], [8.891, 0.91, 19.17], [7.95, 2.722, 19.26], [8.647, 6.27, 18.289], [3.384, 2.442, 17.366], [8.406, 5.984, 24.737], [9.56, 0.729, 24.307], [5.567, 0.736, 22.724], [1.72, 2.476, 23.212], [4.44, 7.266, 18.787], [5.596, 9.476, 24.671], [5.003, 5.341, 17.157], [6.972, 5.978, 23.209], [8.13, 9.478, 19.229], [8.088, 4.229, 22.929], [5.555, 9.217, 16.662], [3.158, 5.978, 24.735], [5.554, 7.621, 20.545], [6.975, 9.48, 23.207], [1.253, 0.783, 19.052], [1.786, 7.815, 19.303], [10.429, 0.855, 20.645], [6.48, 2.425, 20.862], [4.305, 7.723, 24.299], [1.72, 5.973, 23.211], [8.409, 9.479, 24.735], [2.741, 5.966, 19.419], [0.347, 5.98, 24.683], [6.972, 2.479, 23.214], [1.431, 5.982, 21.072], [9.137, 4.235, 18.767], [6.814, 9.406, 21.031], [4.274, 9.273, 20.642], [6.73, 5.958, 21.087], [6.921, 7.727, 18.948], [9.45, 9.522, 20.8], [3.296, 9.626, 17.627], [8.408, 2.478, 24.743], [5.596, 5.977, 24.675], [0.348, 2.475, 24.686], [2.837, 4.224, 22.926], [5.543, 7.178, 17.174], [6.585, 7.831, 12.049], [1.394, 4.283, 19.163], [4.193, 6.001, 20.88], [2.596, 0.453, 15.531], [9.53, 8.066, 18.746], [3.169, 2.244, 15.267], [6.279, 0.693, 14.884], [10.089, 6.223, 16.875], [6.513, 4.22, 18.921], [5.087, 3.53, 17.434], [2.414, 5.866, 17.392], [4.88, 3.293, 15.619], [4.394, 9.606, 14.158], [6.639, 2.209, 17.436], [1.272, 6.554, 16.175], [6.602, 0.287, 16.753], [6.316, 0.128, 18.814], [10.003, 0.806, 13.938], [8.192, 10.021, 17.024], [4.218, 7.387, 15.816], [1.692, 3.079, 14.864], [3.405, 9.195, 15.802], [9.326, 2.683, 20.843]]}, "structure_after_r2SCAN": {"cell_angstrom": [10.5, 10.5, 30.0], "elements": "Si Si O O O O O Si O O Si O O O Si O O O Si O O Si Si O O O O Si O O O O Si O Si O Si O Si O O O O O Si O Si Si Si O O Si Si O O O O O O Si O O O O O Si O Si Si O Si O O O O Hf O Hf Hf Hf O O O O O O Hf Hf Hf O O O Hf Hf Hf O O O O O Hf O O O O Hf Hf O O Hf O Hf O O O Hf Hf O O O Hf Hf O O Hf O Hf Hf O Hf O Hf O O O O O O O O O O O O Ta Cs O O O O Ta O O O Ta O O O O Ta Ta O Cs O O O Ta O", "tags": "000111010100000011001001000110110001111011011111100000000101101100010110222122122112112112122112112122221111222212121212121111222122111111112222111111111111111111111111", "positions_angstrom": [[7.484, 8.54, 6.222], [7.099, 0.85, 6.21], [1.597, 6.34, 5.879], [5.552, 0.432, 12.125], [5.379, 4.525, 12.087], [8.593, 9.968, 11.756], [4.735, 9.194, 8.888], [1.562, 7.832, 10.995], [6.748, 2.186, 5.344], [0.392, 0.531, 10.937], [2.865, 2.581, 6.347], [6.34, 3.605, 7.454], [8.898, 7.745, 6.268], [1.711, 3.65, 5.91], [1.023, 4.974, 6.521], [5.766, 0.5, 7.11], [4.176, 6.699, 11.077], [8.078, 4.576, 11.924], [5.43, 6.338, 5.985], [4.28, 2.982, 5.706], [6.744, 2.492, 11.045], [6.027, 9.98, 8.36], [9.657, 0.68, 8.04], [10.022, 2.895, 11.396], [5.428, 6.012, 7.6], [2.886, 7.628, 7.836], [1.308, 4.886, 8.123], [4.008, 5.19, 11.364], [1.545, 6.398, 10.234], [9.919, 5.189, 6.329], [6.553, 0.27, 9.671], [0.067, 5.27, 12.475], [6.574, 5.019, 8.237], [10.076, 2.051, 8.835], [5.82, 3.424, 5.913], [1.837, 2.553, 10.221], [5.783, 1.236, 10.713], [2.773, 4.868, 12.464], [1.542, 5.797, 12.906], [6.456, 7.503, 5.556], [4.362, 1.677, 10.086], [9.839, 5.025, 9.954], [7.07, 8.876, 7.77], [1.759, 7.379, 12.554], [6.67, 4.093, 11.242], [6.589, 4.839, 9.811], [9.63, 4.459, 11.448], [4.829, 0.659, 13.536], [9.756, 9.841, 10.724], [3.097, 2.569, 7.946], [2.08, 8.963, 5.75], [1.762, 10.338, 6.58], [2.645, 7.499, 6.232], [8.332, 1.097, 7.23], [2.472, 10.2, 8.024], [7.482, 9.965, 5.41], [10.321, 6.966, 8.28], [2.566, 8.845, 10.257], [4.007, 6.961, 5.542], [0.521, 5.814, 9.174], [3.787, 1.892, 13.46], [2.395, 1.121, 5.826], [9.395, 10.008, 9.119], [3.772, 4.224, 10.036], [0.201, 0.15, 6.91], [9.241, 6.435, 7.158], [7.943, 5.784, 7.85], [0.343, 2.005, 10.297], [3.154, 8.936, 8.758], [0.07, 8.435, 10.897], [3.278, 2.778, 9.539], [5.884, 4.93, 5.258], [5.068, 4.582, 22.594], [5.07, 8.083, 22.587], [7.595, 1.089, 22.788], [-0.306, 8.167, 20.426], [7.592, 8.087, 22.785], [3.811, 1.082, 24.171], [4.999, 0.834, 20.472], [9.061, 4.585, 24.183], [2.341, 8.079, 22.778], [1.371, 5.847, 14.551], [3.546, 4.264, 19.187], [-0.18, 1.095, 22.59], [1.269, 8.618, 15.509], [0.967, 2.837, 20.907], [3.812, 4.58, 24.177], [1.953, 2.852, 19.012], [2.214, 10.081, 19.32], [5.101, 2.834, 24.551], [6.894, 6.897, 16.671], [-0.183, 4.583, 22.6], [9.061, 8.086, 24.172], [5.035, 4.774, 20.522], [10.023, 4.718, 20.431], [2.662, 2.828, 24.606], [0.943, 9.982, 20.968], [9.026, 6.482, 20.205], [-0.147, 9.837, 24.534], [3.291, 1.497, 19.728], [1.229, 9.833, 23.067], [-0.181, 8.081, 22.59], [2.345, 1.086, 22.781], [2.662, 9.83, 24.592], [8.458, 1.252, 19.045], [7.507, 3.065, 19.138], [8.277, 6.598, 18.098], [2.913, 2.857, 17.163], [7.911, 6.341, 24.605], [9.064, 1.087, 24.175], [5.072, 1.093, 22.592], [1.225, 2.833, 23.08], [4.028, 7.538, 18.67], [5.1, 9.834, 24.539], [4.632, 5.65, 17.017], [6.477, 6.335, 23.076], [7.683, 9.816, 19.107], [7.592, 4.586, 22.797], [5.111, 9.545, 16.576], [2.662, 6.336, 24.603], [5.099, 7.968, 20.407], [6.48, 9.837, 23.075], [0.802, 1.141, 18.895], [1.348, 8.153, 19.225], [9.986, 1.202, 20.498], [6.023, 2.772, 20.756], [3.81, 8.08, 24.166], [1.225, 6.33, 23.079], [7.914, 9.836, 24.603], [2.295, 6.31, 19.318], [-0.149, 6.337, 24.551], [6.477, 2.837, 23.082], [0.954, 6.316, 20.96], [8.713, 4.556, 18.628], [6.345, 9.765, 20.914], [3.816, 9.621, 20.479], [6.266, 6.312, 20.964], [6.469, 8.093, 18.824], [8.988, 9.864, 20.677], [2.804, 9.83, 17.504], [7.913, 2.835, 24.61], [5.101, 6.334, 24.543], [-0.147, 2.832, 24.554], [2.341, 4.582, 22.794], [5.145, 7.505, 17.061], [6.668, 7.848, 11.407], [0.953, 4.636, 19.019], [3.73, 6.343, 20.784], [2.342, 0.772, 15.445], [9.099, 8.413, 18.613], [2.836, 2.537, 15.002], [5.92, 0.958, 14.786], [9.71, 6.529, 16.716], [6.08, 4.55, 18.81], [4.662, 3.851, 17.274], [2.027, 6.256, 17.308], [4.516, 3.593, 15.46], [4.036, 9.834, 14.045], [6.223, 2.541, 17.322], [0.916, 6.834, 16.012], [6.176, 0.608, 16.65], [5.869, 0.482, 18.705], [9.485, 1.104, 13.829], [7.761, 10.337, 16.928], [3.832, 7.669, 15.71], [1.315, 3.224, 14.506], [3.005, 9.462, 15.645], [8.864, 3.03, 20.723]]}, "run_times": ["melt and quench of 2 cells with the learned potential PET-MAD, 64 runs (168 atoms): 2,110 to 6,771 s each on 4 vCPUs (AMD EPYC, Intel Xeon).", "r²SCAN relaxation, 128 runs (168 atoms): 144 to 1,174 s each on 16 vCPUs (AMD EPYC, Intel Xeon).", "HSE06 single point, 4 runs (168 atoms): 467 to 1,101 s each on 16 vCPUs (AMD EPYC)."]}